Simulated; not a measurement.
{"formula": "(H3O)Fe(AsF6)2F", "space_group": "Pnma", "property": "Bader charges", "method": {"name": "r²SCAN+U+rVV10 (U = 2.5 eV on Fe), with Bader's analysis of the density", "program": "our DFT code", "known_error": "In our tests on over 100 crystals, our DFT code's and VASP's mean charges of an element differed by 0.01 e in the median, and by about 0.3 e at most, in perchlorates, where our DFT code's match a calculation with all the electrons."}, "notes": ["Sites are numbered by element in the order of the structure's list, and are given only where an element's atoms differ by 0.05 e or more.", "A Bader charge is not an oxidation state: in a salt it's usually smaller, and in an alloy it also counts how the atoms share the space.", "Our own script averages the atoms' charges, and gives any maximum of the density on a bond between two like atoms of a non-metal or metalloid to those atoms.", "The remaining notes are on the crystal's structure and ground state.", "In our tests on five chlorides and bromides, the gap in r²SCAN with a U was up to 1.5 eV too narrow. We have tested no fluoride, whose gap may be several eV too narrow.", "r²SCAN+U+rVV10 can choose the wrong magnetic order, or give one to a crystal that really has none."], "caution": "The crystal's structure or ground state is in some doubt; see the notes after the results.", "values": {"mean_charges_e": {"Fe": 1.63, "H": 0.71, "As": 3.27, "O": -1.23, "F": -0.7}, "charges_of_unlike_sites_e": {"F1": -0.69, "F2": -0.76, "F3": -0.68, "F4": -0.67, "F5": -0.67, "F6": -0.71, "F7": -0.69, "F8": -0.71, "F9": -0.69}, "mean_basin_volumes_Å3": {"Fe": 9.9, "H": 1.4, "As": 5.0, "O": 16.3, "F": 14.2}}, "structure": {"cell": {"a": 12.222, "b": 7.168, "c": 10.373}, "sites": [["Fe", "4a", 0, 0, 0], ["H", "4c", 0.1661, 0.25, 0.4354], ["H", "8d", 0.1529, 0.1353, 0.5738], ["As", "4c", 0.3462, 0.25, 0.2514], ["As", "4c", 0.4038, 0.25, 0.7833], ["O", "4c", 0.1771, 0.25, 0.5301], ["F", "4c", 0.0447, 0.25, 0.7374], ["F", "4c", 0.0542, 0.25, 0.0125], ["F", "4c", 0.2065, 0.25, 0.2856], ["F", "4c", 0.2642, 0.25, 0.7929], ["F", "4c", 0.4835, 0.25, 0.2223], ["F", "8d", 0.1047, 0.5794, 0.1589], ["F", "8d", 0.0846, 0.5759, 0.3969], ["F", "8d", 0.137, 0.5791, 0.8725], ["F", "8d", 0.1759, 0.578, 0.6376]], "relaxed_in": "r²SCAN+U+rVV10 (U = 2.5 eV on Fe)", "starting_structure": "a calculated one from the Materials Project"}, "ground_state": {"method": "r²SCAN+U+rVV10", "program": "our DFT code", "energy_above_hull_meV_per_atom": 28, "magnetic_order": "antiferromagnetic"}, "notes_on_the_results": {"notes": ["The remaining notes are on the crystal's structure and ground state.", "The crystal's relaxation moved far from the starting structure."]}, "run_times": {"this_property": ["Our DFT code, r²SCAN+U+rVV10 single point with Bader charges (80 atoms, 54 k-points, spin-polarised): 4.4 min on 16 vCPUs (Intel Xeon)."]}}